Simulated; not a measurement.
{"formula": "CeGa", "space_group": "Cmcm", "property": "optical response and colour of a metal", "method": {"name": "r²SCAN", "program": "dft", "known_error": "In our tests on 21 metals, its reflectance near 633 nm missed the measured one by 4 percentage points in the median, but by 19 to 28 in copper, TiN and AuAl₂, and in an earlier test by 38 in VN."}, "notes": ["The spectrum is that of independent particles, without local fields or spin–orbit coupling. The free electrons' damping isn't calculated, but taken as 0.1 eV. The transitions between bands are smeared by 0.1 eV, and their lifetimes, which would smooth peaks and dips, are left out.", "A reflectance is a flat surface's at normal incidence, and the colour is that of its mirror reflection in daylight. They and ε are means over polarisations. The film is free-standing and has that mean ε, and the sunlight is AM1.5G. The sphere is far smaller than the wavelength, and a value for a range is a mean over photon energy.", "These are the figures of the magnetic order that is given, and can change much with that order. The plasma energy and colour can be far off if the moments are false. Correlation, which makes the electrons of a narrow f band heavier, is left out, so the real plasma energies are probably lower. r²SCAN misplaces the f levels of Ce, so the transitions from or to them are unreliable.", "The lowest plasmon is taken as the first energy at which ε₁ rises through zero with an ε₂ under 2, or under 5 if that zero is sharp. The strongest peak of energy loss can lie far higher. Over 8 eV ε₁ often grazes zero, so the plasmon can be many eV wide, and another zero could have counted. Its energy hasn't been tested against measurement.", "The remaining notes are on the crystal's structure and ground state.", "r²SCAN leaves the 4f electron of trivalent Ce at the Fermi level, which can make an insulator a metal. A partly filled 4f shell has several states in r²SCAN, and a calculation can end in one that is up to 0.1 eV per atom above the lowest.", "r²SCAN can give a metal moments that are too large, or that the real one lacks, and can choose the wrong order."], "caution": "The crystal's structure or ground state is in some doubt; see the notes after the results.", "structure": {"cell": {"a": 4.478, "b": 11.274, "c": 4.176}, "sites": [["Ce", "4c", 0, 0.1423, 0.25], ["Ga", "4c", 0, 0.4319, 0.25]], "relaxed_in": "r²SCAN", "starting_structure": "a calculated one from the Materials Project"}, "values": {"unscreened_plasma_energy_of_free_electrons_eV": 2.46, "least_unscreened_plasma_energy_over_polarisations_eV": 2.06, "polarisation_of_plasmon_and_onset": "along c", "lowest_plasmon_eV": 12.8, "interband_onset_eV": null, "reflectance_percent": {"450 nm": 45, "550 nm": 53, "633 nm": 55, "650 nm": 55}, "permittivity_at_633_nm": {"ε1": -0.88, "ε2": 20}, "interband_ε2": {"0.5 eV": 30, "0.75 eV": 28, "1 eV": 32, "1.25 eV": 28, "1.5 eV": 24, "2 eV": 19, "3 eV": 9.0, "5 eV": 9.7}, "plasmonic_quality_−ε1/ε2_at_633_nm": 0.04, "colour_CIELAB": {"L*": 78, "a*": -1, "b*": 7, "C*": 7}, "sunlight_absorbed_by_an_opaque_piece_percent": 47, "daylight_through_a_10_nm_film_percent": 27, "width_of_hyperbolic_range_eV": 0.0, "absorption_of_a_small_sphere_in_water_um2_per_um3": {"400 to 700 nm": 20, "700 to 1350 nm": 5.1}, "mean_interband_ε2_from_800_to_2500_nm": 29}, "ground_state": {"method": "r²SCAN", "program": "dft", "energy_above_hull_meV_per_atom": 0, "magnetic_order": "ferromagnetic", "kind_of_order_is_decided_in_this_method": false}, "notes_on_the_results": {"notes": ["The free electrons' plasma energy is 2.46 eV (2.2 along a, 2.1 along b and 3.0 along c). The plasmon is given for light polarised along c, where the crystal conducts best. That polarisation's ε₁ first rises through zero at 0.49 eV, but with an ε₂ of 37 that is too damped to count as a plasmon. The lowest zero that is sharp, or has little loss, is the plasmon at 12.80 eV.", "Up to 8 eV, the mean ε₂ of the transitions between bands has a local peak of 10 at 4.6 eV. For light polarised along c, the ε₂ of the transitions between bands is already over 1 at 0.3 eV, the lowest energy that is looked at, so no onset is given. A clear window, in which it stays under 1 just above the plasmon, is looked for only where the plasmon lies under 5 eV.", "At 633 nm, by axis, ε is 0.63 + 18i along a, −1.0 + 24i along b and −2.2 + 18i along c. Depending on the polarisation, it reflects 52% along a, 57% along b and 55% along c, a contrast of 6 points by the unrounded values.", "The absorption of a small sphere of it in water has no strong, clear peak between 0.5 and 5 eV, but rises to 52 μm² per μm³ by 5 eV. The sphere's plasmon needs ε₁ near −3.5 and a small ε₂.", "From 1.06 eV to 2.15 eV, ε₁ is negative for one polarisation and positive for another, and that is the widest of several such stretches. But to count as hyperbolic it has to be larger in size than ε₂ in both, and no such range is 0.05 eV wide. Within that stretch it comes nearest at 1.60 eV, where ε is 2.3 + 20i along a, 6.9 + 26i along b and −2.5 + 22i along c.", "The remaining notes are on the crystal's structure and ground state.", "Learned potentials relaxed some other structures of this formula and put them higher, and DFT didn't calculate them, so one may still be lower.", "The magnetic order is undecided, since the lowest states are too close to rank with confidence."]}, "run_times": {"this_property": ["r²SCAN single point with independent-particle optics (4 atoms, 2,048 k-points, 54 empty bands, spin-polarised): 6.5 min on 16 vCPUs (AMD EPYC)."]}}